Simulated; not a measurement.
{"material": "amorphous Si₇₉P₂₁ oxide", "family": "silicate glasses and oxynitrides", "design": {"base": "Si", "second": "P", "second_percent": 21, "third": null, "third_percent": 0, "fourth": null, "fourth_percent": 0, "nitrogen": 0}, "nominal_atomic_percent": {"O": 67.79, "P": 6.76, "Si": 25.44}, "method": "One cell of this glass, which learned potentials quenched from the melt and DFT then relaxed. One cell's values scatter about the glass's. Springs kept the hot anions from pairing. So fast a quench leaves more disorder than a real glass has, and the composition may really crystallise or unmix. VASP then calculated the cells in r²SCAN+rVV10 at one k-point, without spin. A learned potential proposes how the ions follow a strain or a field, and directions in which it slides are pinned. That can leave one cell's modulus a fifth too high. The moduli are Voigt's averages, an upper bound. Neighbours are counted within 1.32 times the cation's usual distance to its three nearest anions, and their means are over the cations. The mean bond length averages each kind of bond's median. The formation energy is from the elements' crystals and molecules, with no correction. The electrons' responses are plain r²SCAN's. The spectrum is of independent electrons on a finer mesh, with the empty bands raised by HSE06's shift. Tauc's line is fitted where α is 30,000 to 200,000 per cm, and no gap is given where it ends well below the cells' lowest transitions. The index is at 633 nm, from ε∞ in a finite field, with that spectrum's dispersion.", "check_against_measurements": {"summary": "Against measurements on dense films and bulk glasses of oxides and oxynitrides, this method's mean error, and its root-mean-square error in a change, were: density 1% low and 5% (45 cases); Young's modulus 18% low and 21% (29 cases); index 1% high and 3% (34 cases); dielectric constant κ 3% low and 37% (76 cases); Tauc gap 13% low and 23% (31 cases, and 1 with no value). Over amorphous materials of all sorts, they were 1% high and 2% for 50 bond lengths, and 1% high and 13% for 53 coordination numbers. No formation energy or thermal conductivity was compared.", "properties": {"density": {"bar": "met", "least_change_taken_as_resolved": "12%"}, "Young's modulus": {"bar": "missed, with an error in a change of 21% (23% among films), against a bar of 11% and 64% for predicting no change", "least_change_taken_as_resolved": "26%"}, "refractive index": {"bar": "missed, with an error in a change of 4.1% among films, against a bar of 3.5% and 19% for predicting no change", "least_change_taken_as_resolved": "7%"}, "dielectric constant κ": {"bar": "missed, with an error in a change of 37% (45% among films), against a bar of 15% and 90% for predicting no change", "least_change_taken_as_resolved": "57%"}, "Tauc gap": {"bar": "missed, with an error in a change of 23%, against a bar of 9% and 39% for predicting no change", "least_change_taken_as_resolved": "26%"}, "mean bond length": {"bar": "missed, with an error in a change of 2.7% among films, against a bar of 2% and 22% for predicting no change", "least_change_taken_as_resolved": "4%"}, "mean coordination number": {"bar": "missed, with an error in a change of 13% (15% among films), against a bar of 10% and 69% for predicting no change", "least_change_taken_as_resolved": "17%"}}}, "atoms_in_the_cell": {"O": 65, "P": 6, "Si": 25}, "density_g_per_cm3": 2.34, "youngs_modulus_gpa": 58.798, "mean_coordination": 4.0, "mean_bond_length_angstrom": 1.608, "formation_energy_ev_per_atom": -2.802, "static_dielectric_constant": 3.976, "refractive_index": 1.486, "tauc_gap_ev": 7.895, "bulk_modulus_gpa": 30.711, "shear_modulus_gpa": 24.895, "electronic_dielectric_constant": 2.185, "hse06_gap_between_levels_at_gamma_ev": 5.747, "failures": [], "structure_from_the_learned_potential": {"cubic_cell_side_angstrom": 11.111, "positions_angstrom": {"O": [[0.518, 0.622, 9.583], [1.0, 1.259, 0.942], [1.905, 2.061, 5.62], [3.473, 11.074, 5.414], [2.628, 8.717, 5.903], [10.438, 8.096, 1.212], [0.605, 8.413, 4.451], [5.341, 2.474, 9.003], [2.25, 9.893, 10.255], [5.473, 3.155, 6.488], [8.96, 5.642, 3.912], [8.045, 3.399, 10.376], [6.696, 4.566, 8.342], [1.032, 4.505, 6.897], [3.898, 4.423, 11.077], [10.638, 6.083, 5.551], [1.76, 7.094, 1.065], [3.26, 10.934, 1.258], [3.167, 5.143, 2.443], [10.824, 5.588, 0.136], [5.507, 8.391, 5.299], [0.22, 7.682, 9.97], [8.403, 5.919, 9.621], [0.743, 6.969, 7.536], [8.48, 8.233, 10.824], [5.996, 0.08, 8.07], [9.502, 1.309, 0.096], [9.218, 3.809, 8.108], [7.19, 2.262, 1.373], [0.176, 6.206, 2.998], [3.755, 6.759, 9.924], [4.382, 0.418, 10.13], [6.88, 6.984, 3.65], [7.719, 7.421, 6.038], [7.252, 4.779, 2.343], [9.019, 2.864, 2.963], [8.425, 6.784, 1.698], [1.48, 3.971, 0.989], [7.111, 8.072, 8.568], [8.94, 3.054, 5.624], [0.417, 9.518, 8.279], [11.09, 3.068, 10.261], [8.204, 1.401, 7.538], [6.504, 0.886, 5.606], [3.397, 2.449, 1.618], [9.519, 8.02, 7.842], [10.761, 1.837, 7.071], [6.621, 2.931, 3.99], [4.303, 7.186, 1.433], [1.77, 4.998, 9.687], [1.968, 6.409, 5.468], [10.902, 4.055, 4.175], [4.331, 2.138, 4.412], [2.561, 10.743, 7.857], [8.362, 9.36, 2.024], [7.934, 9.968, 6.817], [4.068, 4.618, 8.37], [4.67, 9.09, 10.88], [7.026, 0.911, 10.315], [2.187, 0.956, 3.312], [2.864, 7.599, 3.56], [0.885, 10.81, 5.915], [10.683, 1.456, 4.492], [6.218, 6.938, 10.774], [5.814, 5.791, 5.643]], "P": [[0.857, 5.87, 6.459], [10.554, 5.557, 4.066], [7.822, 6.078, 2.928], [6.278, 7.149, 5.347], [1.917, 7.879, 4.777], [8.9, 8.289, 1.216]], "Si": [[11.081, 1.536, 10.812], [0.303, 7.087, 0.356], [1.432, 10.52, 9.019], [0.503, 1.261, 5.818], [3.66, 10.337, 10.921], [2.428, 1.129, 1.738], [2.938, 6.738, 2.161], [9.294, 2.528, 7.128], [9.851, 2.802, 4.317], [2.993, 1.316, 4.665], [7.524, 7.253, 9.895], [4.714, 7.487, 11.016], [7.992, 1.943, 11.087], [5.368, 3.725, 7.986], [7.463, 3.146, 2.671], [8.051, 8.42, 7.275], [3.057, 3.989, 1.294], [8.094, 4.405, 9.118], [7.157, 0.272, 6.963], [5.747, 2.269, 5.175], [3.386, 5.187, 9.716], [0.707, 4.403, 10.765], [10.999, 8.027, 8.442], [5.692, 0.96, 9.387], [2.386, 10.294, 6.3]]}}, "structure_relaxed_by_dft": {"cubic_cell_side_angstrom": 11.101, "positions_angstrom": {"O": [[0.512, 0.602, 9.572], [1.008, 1.259, 0.929], [1.886, 2.055, 5.622], [3.466, 11.071, 5.402], [2.63, 8.708, 5.902], [10.43, 8.097, 1.213], [0.588, 8.386, 4.497], [5.322, 2.494, 9.009], [2.261, 9.87, 10.25], [5.466, 3.148, 6.493], [8.979, 5.633, 3.875], [8.049, 3.399, 10.361], [6.683, 4.578, 8.35], [1.056, 4.483, 6.9], [3.893, 4.432, 11.067], [10.642, 6.038, 5.539], [1.764, 7.082, 1.063], [3.26, 10.914, 1.273], [3.175, 5.137, 2.451], [10.796, 5.574, 0.161], [5.455, 8.27, 5.34], [0.21, 7.656, 9.963], [8.409, 5.926, 9.613], [0.714, 6.932, 7.53], [8.476, 8.244, 10.812], [5.956, 0.101, 8.052], [9.49, 1.302, 0.091], [9.207, 3.819, 8.089], [7.171, 2.265, 1.361], [0.21, 6.196, 3.0], [3.749, 6.771, 9.924], [4.363, 0.435, 10.132], [6.906, 6.992, 3.653], [7.726, 7.421, 6.026], [7.249, 4.79, 2.335], [9.008, 2.878, 2.942], [8.418, 6.801, 1.69], [1.481, 3.972, 0.991], [7.097, 8.067, 8.559], [8.934, 3.059, 5.603], [0.456, 9.482, 8.263], [11.087, 3.059, 10.244], [8.162, 1.425, 7.528], [6.484, 0.896, 5.584], [3.4, 2.443, 1.607], [9.505, 8.039, 7.838], [10.727, 1.817, 7.064], [6.606, 2.939, 3.974], [4.304, 7.193, 1.445], [1.758, 5.012, 9.689], [1.975, 6.4, 5.485], [10.905, 4.034, 4.149], [4.308, 2.161, 4.411], [2.573, 10.746, 7.853], [8.37, 9.378, 2.013], [7.898, 9.972, 6.81], [4.056, 4.637, 8.358], [4.688, 9.093, 10.875], [7.014, 0.914, 10.292], [2.171, 0.967, 3.31], [2.838, 7.596, 3.565], [0.884, 10.789, 5.918], [10.663, 1.436, 4.48], [6.22, 6.93, 10.774], [5.929, 5.693, 5.602]], "P": [[0.861, 5.842, 6.458], [10.565, 5.535, 4.048], [7.832, 6.083, 2.914], [6.306, 7.084, 5.336], [1.91, 7.865, 4.793], [8.897, 8.302, 1.211]], "Si": [[11.07, 1.526, 10.796], [0.3, 7.074, 0.366], [1.444, 10.502, 9.014], [0.487, 1.247, 5.815], [3.665, 10.329, 10.923], [2.427, 1.125, 1.735], [2.936, 6.732, 2.169], [9.271, 2.535, 7.113], [9.842, 2.788, 4.296], [2.979, 1.326, 4.66], [7.521, 7.255, 9.889], [4.718, 7.489, 11.016], [7.98, 1.942, 11.069], [5.356, 3.739, 7.982], [7.447, 3.151, 2.658], [8.036, 8.425, 7.265], [3.058, 3.987, 1.296], [8.091, 4.413, 9.109], [7.124, 0.289, 6.951], [5.731, 2.285, 5.163], [3.375, 5.2, 9.71], [0.698, 4.398, 10.761], [10.986, 8.009, 8.436], [5.669, 0.977, 9.379], [2.391, 10.285, 6.3]]}}, "run_times": ["melt and quench on the learned potential PET-MAD-S 1.6, 6 runs (96 to 103 atoms): 3,487 to 7,822 s each on 4 vCPUs (AMD EPYC, Intel Xeon).", "r²SCAN+rVV10 relaxation in VASP, 6 runs (96 to 103 atoms): 222 to 400 s each on 16 vCPUs (AMD EPYC, Intel Xeon).", "r²SCAN response to a field in VASP, 4 runs (96 to 103 atoms): 679 to 1,513 s each on 16 vCPUs (AMD EPYC, Intel Xeon).", "r²SCAN+rVV10 force constants in VASP, 4 runs (96 to 103 atoms): 405 to 556 s each on 16 vCPUs (AMD EPYC, Intel Xeon).", "r²SCAN+rVV10 elastic constants in VASP, 6 runs (96 to 103 atoms): 560 to 1,078 s each on 16 vCPUs (AMD EPYC, Intel Xeon).", "HSE06 levels in VASP, 4 runs (96 to 103 atoms): 90 to 153 s each on 16 vCPUs (AMD EPYC).", "r²SCAN optical spectrum in VASP, 4 runs (96 to 103 atoms): 426 to 744 s each on 16 vCPUs (AMD EPYC, Intel Xeon).", "r²SCAN response to a field in VASP (again, by damped steps, as the Born charges had missed their sum rule), 2 runs (99 to 103 atoms): 1,338 to 1,549 s each on 16 vCPUs (AMD EPYC, Intel Xeon)."]}